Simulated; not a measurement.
{"formula": "BiMnVO5", "space_group": "P-1", "property": "band gap and magnetic moments under pressure", "method": {"name": "r²SCAN+U (U = 1.7 eV on Mn and 1 eV on V), from cells of slightly less and more volume with the shape and atoms relaxed, at 0 K", "program": "dft", "known_error": "In our tests of r²SCAN on nine mostly stiff crystals without moments, the gap's dE/d ln V was on average 1.0 eV from the measured one and its dE/dP 7 meV per GPa, though a soft crystal's error per GPa can be many times that, and those tests say nothing of a magnet's slopes."}, "notes": ["The slopes leave out spin–orbit coupling, which can change them.", "The remaining notes are on the crystal's structure and ground state.", "In our tests on oxides, the gap in r²SCAN with a U missed measured ones by 0.5 eV on average, and was about as often too wide as too narrow.", "r²SCAN+U can choose the wrong magnetic order, or give one to a crystal that really has none."], "caution": "Some of these results are doubtful; see the notes after them.", "values": {"gap_slope_with_pressure_meV_per_GPa": null, "gap_slope_with_log_volume_eV": null, "least_direct_gap_slope_with_log_volume_eV": null, "log_moment_slope_with_log_volume": 0.0, "hydrostatic_bulk_modulus_GPa": 55.7}, "structure": {"cell": {"a": 5.806, "b": 6.078, "c": 7.246, "alpha": 107.65, "beta": 100.42, "gamma": 108.58}, "sites": [["Bi", "2i", 0.3047, 0.7054, 0.2455], ["Mn", "1a", 0, 0, 0], ["Mn", "1b", 0, 0, 0.5], ["V", "2i", 0.3159, 0.6629, 0.73], ["O", "2i", 0.056, 0.6416, 0.8271], ["O", "2i", 0.072, 0.8959, 0.2351], ["O", "2i", 0.2798, 0.3748, 0.5847], ["O", "2i", 0.3275, 0.8502, 0.5774], ["O", "2i", 0.4162, 0.2194, 0.0751]], "relaxed_in": "r²SCAN+U (U = 1.7 eV on Mn and 1 eV on V)", "starting_structure": "a calculated one from the Alexandria database"}, "ground_state": {"method": "r²SCAN+U", "program": "dft", "energy_above_hull_meV_per_atom": 34, "band_gap_eV": 1.42, "band_gap_with_spin_orbit_eV": 1.33, "magnetic_order": "antiferromagnetic"}, "notes_on_the_results": {"notes": ["With 2% less and more volume (steps of 0.02 in ln V), and the shape and atoms relaxed, in the same magnetic order, the pressure changes by +1.17 and −1.05 GPa, which is a bulk modulus of 55.7 GPa. Each 1% of volume changes a by 0.44%, b by 0.21% and c by 0.31%, and the angles too.", "The r²SCAN+U gap changes by −98 meV when squeezed and by +87 meV when stretched. Those make no single slope. The squeezed side alone gives a dE/d ln V of 4.92 eV and the stretched side 4.33, and neither counts as a result.", "The least direct gap changes by −106 meV when squeezed and by +77 meV when stretched. Those make no single slope. The squeezed side alone gives a dE/d ln V of 5.29 eV and the stretched side 3.86, and neither counts as a result.", "The integral of the spin density's size, which is 0.62 μB per atom, changes by 0.00% when squeezed and by 0.00% when stretched, so d ln m/d ln V is 0.00.", "The remaining notes are on the crystal's structure and ground state.", "The crystal's relaxation began in space group C2/c with 16 atoms in the primitive cell, and didn't keep that symmetry.", "The crystal lies 34 meV per atom above another structure of this formula, one from the Materials Project in space group P-1 too but with its atoms arranged differently."]}, "run_times": {"this_property": ["r²SCAN+U relaxation in a fixed cell, 11 runs (32 atoms, 105 k-points, spin-polarised): from 53 s (5 steps) to 6.5 min (6 steps) on 16 vCPUs, summing to 31 min.", "r²SCAN+U single point with band energies, 3 runs (32 atoms, 105 k-points, spin-polarised): from 51 s (bands at 79 k-points) to 2.0 min (bands at 78 k-points) on 16 vCPUs (Intel Xeon), summing to 4.0 min.", "Together these used 9.4 vCPU-hours."]}}